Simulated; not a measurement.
{"formula": "BaPdNpS3", "space_group": "P2_1/m", "property": "band gap", "method": {"name": "HSE06, without phonons or spin–orbit coupling", "program": "dft", "known_error": "In our tests HSE06 left no gap in two magnets that are measured to have one of about 1 eV or more."}, "notes": ["The calculation keeps the crystal's symmetry, so it could miss a gap that needs orbitals or charges to order, or atoms to pair.", "The remaining notes are on the crystal's structure and ground state.", "A partly filled 5f shell has several states in r²SCAN, and a calculation can end in one that is up to 0.1 eV per atom above the lowest, with another gap and another ranking of the magnetic orders. In our tests, r²SCAN's volumes for metals with moments on uranium, plutonium or americium ran from 6% too small to 15% too large.", "The ground state's moments on neptunium are the spins alone, without the orbital moments that spin–orbit coupling brings. The real moments on neptunium, and their order, may be quite different, and in many such metals they vanish.", "DFT can miss strong correlation in the 5f bands of neptunium, so the real states at the Fermi level may be quite different.", "r²SCAN can give a metal moments that are too large, or that the real one lacks, and can choose the wrong order."], "values": {"band_gap_eV": 0.0}, "structure": {"cell": {"a": 8.531, "b": 4.081, "c": 9.122, "beta": 107.35}, "sites": [["Ba", "2e", 0.2019, 0.25, 0.2399], ["Pd", "2e", 0.1032, 0.25, 0.5595], ["Np", "2e", 0.6844, 0.25, 0.1692], ["S", "2e", 0.1079, 0.25, 0.8635], ["S", "2e", 0.55, 0.25, 0.8481], ["S", "2e", 0.7641, 0.25, 0.4757]], "relaxed_in": "r²SCAN", "starting_structure": "a calculated one from the Alexandria database"}, "ground_state": {"method": "r²SCAN", "program": "dft", "energy_above_hull_meV_per_atom": 31, "band_gap_eV": 0.0, "band_gap_with_spin_orbit_eV": 0.0, "magnetic_order": "antiferromagnetic"}, "run_times": {"this_property": ["HSE06 single point with band energies, 2 runs (24 atoms, 30 k-points, bands at 8 k-points, spin-polarised): 63 to 83 min each on 32 vCPUs (Intel Xeon).", "PBEsol+U single point, 3 runs (24 atoms, 6 k-points, spin-polarised): 43 s to 7.9 min each on 4 vCPUs (Intel Xeon), summing to 11 min.", "PBEsol+U search for the lowest filling of the orbitals (24 atoms, 6 k-points, spin-polarised, light settings): 7.9 min on 4 vCPUs (Intel Xeon).", "Together these used 79 vCPU-hours."]}}